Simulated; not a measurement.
{"formula": "Fr4CuSi2O7", "space_group": "P-1", "property": "magnetic ordering temperature, exchange couplings and magnons", "method": {"name": "r²SCAN fit to collinear orders' energies, with a classical Monte Carlo", "program": "The DFT code and UppASD 6.0.2", "known_error": "Our tests had too few crystals with such spins to give its error."}, "notes": ["The couplings are from the energies of collinear orders, with the relaxed crystal held. 14 runs were made, in cells of up to 28 atoms. The k-meshes have 16 to 18 points.", "They are fitted to E = −Σ J e·e over pairs of unit vectors, so a positive J favours parallel spins. There are 7 couplings, out to 9.2 Å, which take in those of longer bonds. They have as many terms as there are energies, so nothing tests the fit.", "The magnons are from linear spin-wave theory without anisotropy.", "This fit gave KCuF₃ five times its measured temperature, so with spins on Cu its temperatures may be far too high.", "The Curie–Weiss temperature is much rougher than an ordering temperature, and can have the wrong sign where couplings compete.", "A coupling's neighbours are the number of such pairs that an atom of its first site has, on average.", "With the same couplings, quantum spins S would have mean-field and Curie–Weiss temperatures (S + 1)/S times as large as these classical ones.", "The values leave out spin–orbit coupling.", "The remaining notes are on the crystal's structure and ground state.", "Nearly all the compounds of Fr from which the hull is built are copies of like elements' compounds, so a missing competing phase is likelier than usual.", "r²SCAN can choose the wrong magnetic order, or give one to a crystal that really has none."], "caution": "The crystal's structure or ground state is in some doubt; see the notes after the results.", "structure": {"cell": {"a": 6.621, "b": 7.708, "c": 7.524, "alpha": 105.98, "beta": 109.27, "gamma": 110.32}, "sites": [["Fr", "2i", 0.2818, 0.7659, 0.7289], ["Fr", "2i", 0.3927, 0.6209, 0.226], ["Cu", "1a", 0, 0, 0], ["Si", "2i", 0.0094, 0.1323, 0.7213], ["O", "1b", 0, 0, 0.5], ["O", "2i", 0.0395, 0.3506, 0.7326], ["O", "2i", 0.2247, 0.0075, 0.2558], ["O", "2i", 0.2336, 0.1508, 0.9205]], "relaxed_in": "r²SCAN", "starting_structure": "a guess, made by putting other elements into another crystal's structure, with its cell estimated from like compounds, by learned potentials and a fit to DFT's volumes"}, "values": {"neel_temperature_K": 1.1, "mean_field_temperature_K": 2.0, "curie_weiss_temperature_K": -2.2, "model_keeps_the_order": true, "magnon_bandwidth_meV": 1.2, "fastest_magnon_speed_km_per_s": 1.2, "slowest_magnon_speed_km_per_s": 0.2, "mean_spins_with_what_they_induce_μB": {"Cu": 1.0}, "chief_couplings": [{"pair": "Cu–Cu", "distance_Å": 6.62, "neighbours": 2, "spins": "parallel", "J_meV": -0.04}, {"pair": "Cu–Cu", "distance_Å": 7.52, "neighbours": 2, "spins": "opposed", "J_meV": -0.14}, {"pair": "Cu–Cu", "distance_Å": 7.71, "neighbours": 2, "spins": "opposed", "J_meV": 0.01}, {"pair": "Cu–Cu", "distance_Å": 7.71, "neighbours": 2, "spins": "parallel", "J_meV": 0.0}, {"pair": "Cu–Cu", "distance_Å": 8.23, "neighbours": 2, "spins": "opposed", "J_meV": -0.14}, {"pair": "Cu–Cu", "distance_Å": 8.23, "neighbours": 2, "spins": "parallel", "J_meV": 0.02}, {"pair": "Cu–Cu", "distance_Å": 9.17, "neighbours": 2, "spins": "opposed", "J_meV": 0.0}]}, "ground_state": {"method": "r²SCAN", "program": "dft", "energy_above_hull_meV_per_atom": 0, "magnetic_order": "antiferromagnetic"}, "notes_on_the_results": {"notes": ["All of one atom's couplings add up to: Cu +0.50 meV. In such a sum each counts as positive where it favours this order. In the model, parallel spins lie 0.54 meV per spin above this order, with the structure held.", "In the model this order is stable against every small turn, so no spiral, canting or other order lies lower.", "The remaining notes are on the crystal's structure and ground state.", "Without a U, the gap in r²SCAN of a compound with moments on an open d shell can be several times too narrow."]}, "run_times": {"this_property": ["r²SCAN single point, 14 runs (28 atoms, spin-polarised): from 21 s to 68 s (both of those: 18 k-points) on 16 vCPUs, summing to 9.4 min.", "UppASD, classical Heisenberg Monte Carlo temperature scan with the model's ground state and spin waves (2 spins and 14 couplings per cell, supercells of some thousands of spins): 15 s on 16 vCPUs (Intel Xeon).", "Together these used 2.6 vCPU-hours."]}}